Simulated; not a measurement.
{"formula": "Ca2Fe(PO4)2·4H2O", "space_group": "P-1", "property": "surface energy and band edges", "of": {"face": "(0 0 1)", "termination": "O, with OH at 0.48 Å beneath it as cut"}, "method": {"name": "r²SCAN+U (U = 2.5 eV on Fe) on a slab, with HSE06 for the band edges that are marked so", "program": "dft", "known_error": "Magnets with a gap are untested, and on ten faces of other crystals ionisation energies were on average 0.8 eV too low in r²SCAN and 0.4 eV off in HSE06, and up to 1.7 and 1.1 too low. No slab in those tests had a U."}, "notes": ["The slab was started in the crystal's magnetic order, and no other was tried at the face.", "The moments are sizes, for each element's outermost atoms, however deep those lie. Each is within a sphere whose radius is about 0.4 of its atom's shortest bond, so a change in that bond at the face changes the value by that alone.", "In the slab's middle, the orbitals that have a U started from the crystal's own filling. Near its faces they went on from a thinner slab's, which had started from that too. The free atoms were slightly shaken. The outer ions' other fillings weren't searched, and one may lie lower.", "The slab is bare and stoichiometric. A learned potential (PET-OMat) chose its cut and starting positions, from which r²SCAN+U relaxed it, with its middle held. A reconstruction may have been missed.", "The remaining notes are on the crystal's structure and ground state.", "In our tests on oxides, the gap in r²SCAN with a U missed measured ones by 0.5 eV on average, and was about as often too wide as too narrow.", "r²SCAN+U can choose the wrong magnetic order, or give one to a crystal that really has none."], "caution": "Some of these results are doubtful; see the notes after them.", "values": {"surface_energy_J_per_m2": 0.51, "ionisation_energy_eV": 6.06, "electron_affinity_eV": 2.23, "ionisation_energy_hse06_eV": 6.29, "electron_affinity_hse06_eV": 1.83, "gap_at_face_eV": 3.83, "tensile_surface_stress_averaged_over_directions_N_per_m": 0.9, "outer_atoms_move_out_from_slab_middle_A": {"O": -0.04}, "moment_within_spheres_of_topmost_atoms_μB": {"Fe": 3.43}, "their_moment_within_spheres_in_the_crystal_μB": {"Fe": 3.44}}, "structure": {"cell": {"a": 5.889, "b": 6.42, "c": 6.829, "alpha": 70.37, "beta": 78.31, "gamma": 75.53}, "sites": [["Ca", "2i", 0.294, 0.3395, 0.2098], ["Fe", "1a", 0, 0, 0], ["H", "2i", 0.1795, 0.8574, 0.3761], ["H", "2i", 0.2335, 0.8275, 0.7097], ["H", "2i", 0.3225, 0.0572, 0.6758], ["H", "2i", 0.3739, 0.8353, 0.1937], ["P", "2i", 0.2267, 0.4367, 0.717], ["O", "2i", 0.0224, 0.3307, 0.873], ["O", "2i", 0.1141, 0.6874, 0.6248], ["O", "2i", 0.2396, 0.9472, 0.2337], ["O", "2i", 0.3105, 0.9044, 0.7771], ["O", "2i", 0.32, 0.3167, 0.5497], ["O", "2i", 0.4255, 0.4086, 0.847]], "relaxed_in": "r²SCAN+U (U = 2.5 eV on Fe)", "starting_structure": "a measured one from the Crystallography Open Database", "slab": {"atoms": 75, "thickness_A": 19.1, "surface_cell": {"a": 5.89, "b": 6.42, "gamma": 75.5}}}, "ground_state": {"method": "r²SCAN+U", "program": "dft", "energy_above_hull_meV_per_atom": 0, "magnetic_order": "ferromagnetic", "kind_of_order_is_decided_in_this_method": false}, "notes_on_the_results": {"notes": ["In HSE06 the crystal and the slab may have their open shells in different states, so its band edges are less sure.", "The cut breaks 5.5 Ca–O (2.31 Å) bonds per nm², besides 5.5 H···O (1.71 Å) hydrogen bonds, for the two new faces together.", "The remaining notes are on the crystal's structure and ground state.", "The magnetic order is undecided, since the lowest states are too close to rank with confidence."]}, "run_times": {"this_property": ["The learned potential PET-OMat, first guess at the structure, which DFT may not use (25 atoms): 12 s on 4 vCPUs (AMD EPYC).", "The learned potential PET-OMat, screening and relaxations of candidate slabs, 4 runs: from 2.4 min (at most 96 atoms, 1 face) to 20 min (at most 200 atoms, 5 faces) on 16 vCPUs (AMD EPYC), summing to 33 min.", "r²SCAN+U relaxation in a fixed cell, 9 runs (spin-polarised): from 26 s (25 atoms, 60 k-points, 6 steps) to 95 s (75 atoms, 9 k-points, cell with vacuum, 8 steps) on 16 vCPUs (AMD EPYC), summing to 9.3 min.", "r²SCAN+U single point, 12 runs (spin-polarised): from 9 s (25 atoms, 60 k-points) to 64 s (75 atoms, 16 k-points, cell with vacuum) on 16 vCPUs (AMD EPYC), summing to 6.2 min.", "r²SCAN+U single point with band energies, 5 runs (spin-polarised): from 7 s (25 atoms, 24 k-points, bands at 1 k-point) to 2.5 min (75 atoms, 12 k-points, bands at 29 k-points, cell with vacuum) on 16 vCPUs (AMD EPYC), summing to 6.8 min.", "HSE06 single point with band energies (25 atoms, 24 k-points, bands at 3 k-points, spin-polarised): 38 s on 16 vCPUs (AMD EPYC).", "HSE06 single point, 3 runs (50 atoms, spin-polarised, cell with vacuum): from 15 min (4 k-points) to 39 min (6 k-points) on 16 vCPUs (AMD EPYC), summing to 81 min.", "Together these used 37 vCPU-hours.", "These runs were for 3 cuts of its faces together."]}}